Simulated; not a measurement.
{"formula": "BaIn3", "space_group": "Cmcm", "property": "optical response and colour of a metal", "method": {"name": "r²SCAN", "program": "dft", "known_error": "In our tests on 21 metals, its reflectance near 633 nm missed the measured one by 4 percentage points in the median, but by 19 to 28 in copper, TiN and AuAl₂, and in an earlier test by 38 in VN."}, "notes": ["The spectrum is that of independent particles, without local fields or spin–orbit coupling. The free electrons' damping isn't calculated, but taken as 0.1 eV. The transitions between bands are smeared by 0.1 eV, and their lifetimes, which would smooth peaks and dips, are left out.", "A reflectance is a flat surface's at normal incidence, and the colour is that of its mirror reflection in daylight. They and ε are means over polarisations. The film is free-standing and has that mean ε, and the sunlight is AM1.5G. The sphere is far smaller than the wavelength, and a value for a range is a mean over photon energy.", "The lowest plasmon is taken as the first energy at which ε₁ rises through zero with an ε₂ under 2, or under 5 if that zero is sharp. The strongest peak of energy loss can lie far higher. Over 8 eV ε₁ often grazes zero, so the plasmon can be many eV wide, and another zero could have counted. Its energy hasn't been tested against measurement."], "values": {"unscreened_plasma_energy_of_free_electrons_eV": 3.62, "least_unscreened_plasma_energy_over_polarisations_eV": 3.06, "polarisation_of_plasmon_and_onset": "along c", "lowest_plasmon_eV": 10.03, "interband_onset_eV": null, "reflectance_percent": {"450 nm": 66, "550 nm": 67, "633 nm": 63, "650 nm": 62}, "permittivity_at_633_nm": {"ε1": -3.4, "ε2": 33}, "interband_ε2": {"0.5 eV": 58, "0.75 eV": 52, "1 eV": 43, "1.25 eV": 30, "1.5 eV": 29, "2 eV": 32, "3 eV": 12, "5 eV": 3.1}, "plasmonic_quality_−ε1/ε2_at_633_nm": 0.1, "colour_CIELAB": {"L*": 85, "a*": -2, "b*": 0, "C*": 2}, "sunlight_absorbed_by_an_opaque_piece_percent": 35, "daylight_through_a_10_nm_film_percent": 15, "width_of_hyperbolic_range_eV": 0.0, "absorption_of_a_small_sphere_in_water_um2_per_um3": {"400 to 700 nm": 12, "700 to 1350 nm": 4.5}, "mean_interband_ε2_from_800_to_2500_nm": 41}, "structure": {"cell": {"a": 5.078, "b": 12.434, "c": 7.844}, "sites": [["Ba", "4c", 0, 0.0893, 0.25], ["In", "4c", 0, 0.7965, 0.25], ["In", "8f", 0, 0.379, 0.0543]], "relaxed_in": "r²SCAN", "starting_structure": "a calculated one from the Alexandria database"}, "ground_state": {"method": "r²SCAN", "program": "dft", "energy_above_hull_meV_per_atom": 74, "magnetic_order": "none"}, "notes_on_the_results": {"notes": ["The free electrons' plasma energy is 3.62 eV (3.1 along a, 3.6 along b and 4.1 along c). The plasmon is given for light polarised along c, where the crystal conducts best. That polarisation's ε₁ first rises through zero at 1.40 eV, but with an ε₂ of 28 that is too damped to count as a plasmon. The lowest zero that is sharp, or has little loss, is the plasmon at 10.03 eV.", "For light polarised along c, the ε₂ of the transitions between bands is already over 1 at 0.3 eV, the lowest energy that is looked at, so no onset is given. A clear window, in which it stays under 1 just above the plasmon, is looked for only where the plasmon lies under 5 eV.", "At 633 nm, depending on the polarisation, it reflects 62% along a, 61% along b and 66% along c, a contrast of 5 points.", "The absorption of a small sphere of it in water has no strong, clear peak between 0.5 and 5 eV, but rises to 168 μm² per μm³ by 5 eV. The sphere's plasmon needs ε₁ near −3.5 and a small ε₂.", "From 1.10 eV to 1.91 eV, ε₁ is negative for one polarisation and positive for another, and that is the widest of several such stretches. But to count as hyperbolic it has to be larger in size than ε₂ in both, and no such range is 0.05 eV wide. Within that stretch it comes nearest at 1.56 eV, where ε is 6.8 + 29i along a, −7.4 + 29i along b and 3.6 + 29i along c."]}, "run_times": {"this_property": ["r²SCAN single point with independent-particle optics (8 atoms, 240 k-points, 60-point k-mesh for the optics, 127 bands, k·p interpolation between the k-points): 2.6 min on 4 vCPUs (Intel Xeon)."]}}